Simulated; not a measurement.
{"formula": "Sc4CoPd2Zn", "space_group": "R-3m", "property": "relaxed structure and formation energy", "method": {"name": "r²SCAN", "program": "dft", "known_error": "On magnetic metals in our tests, it missed measured formation enthalpies by 0.08 eV per atom and volumes by 2% on average. Its competing phases and elements may have used any of our builds. Put on one zero, their energies agreed within 0.13 meV per atom in nine of ten, but about one magnetic run in fifty ended in another state."}, "notes": ["A learned potential took the relaxation's first steps, and DFT finished it. No distortion of lower symmetry was looked for, except any that an order of spins or orbitals brings, so the crystal may be unstable against one.", "The hull is built from a list of measured and predicted phases of these elements, in the same method. Most of those were relaxed by a learned potential and then loosely by DFT, which in a few left the potential's cell as it was.", "In our tests the cohesive energies of 22 transition metals missed by 0.4 eV per atom on average, and a compound carries its elements' errors in proportion.", "The states at the Fermi level are averaged over about 0.1 eV.", "A label such as Sc1 counts that element's sites, in the structure's order.", "Our list of phases has no other structure of this formula, so none was compared.", "r²SCAN puts the magnetic metals Cr, Fe and Co too low in energy beside many of their compounds, so one that has been made can seem unstable, most of all where that element is among its competing phases. In our tests, the formation energies of CoSb, Co₂P, Zr₂Co, HfCo₂, FeGe, FeSi and Cr₃Si lay about 0.1 to 0.2 eV per atom above measured ones, but those of Pt's alloys with Cr or Fe (CrPt₃, FePt, FePt₃ and Fe₃Pt) lay about as far below.", "A non-collinear magnetic order, of which none was calculated, may be lower.", "r²SCAN can give a metal moments that are too large, or that the real one lacks, and can choose the wrong order."], "values": {"formation_energy_eV_per_atom": -0.611, "energy_above_hull_meV_per_atom": 38, "cohesive_energy_eV_per_atom": 4.42, "band_gap_eV": 0.0, "states_at_fermi_level_per_eV_per_atom": 0.59, "unenhanced_sommerfeld_coefficient_mJ_per_K2_per_mol_of_atoms": 1.38, "density_g_per_cm3": 6.12, "volume_Å3_per_atom": 17.54, "magnetic_order": "antiferromagnetic", "kind_of_order_is_decided_in_this_method": true, "net_moment_μB_per_formula_unit": 0.0, "dimensions_of_bonding": 3, "is_polar": false, "nearest_neighbours_Å": {"Sc–Co": 2.75, "Sc–Pd": 2.79, "Sc–Zn": 2.86}, "neighbours": {"Sc1": "1 Co at 2.75 Å, 4 Pd (3 at 2.80 and 1 at 2.90 Å), 3 Zn at 2.86 Å and 6 Sc (3 at 3.27 and 3 at 3.38 Å)", "Sc2": "4 Pd (1 at 2.79 and 3 at 2.87 Å), 3 Co at 2.81 Å, 1 Zn at 2.91 Å and 6 Sc (3 at 3.19 and 3 at 3.27 Å)", "Co": "8 Sc (2 at 2.75 and 6 at 2.81 Å) and 6 Pd at 3.29 Å", "Pd": "8 Sc at 2.79 to 2.90 Å, 3 Zn at 3.26 Å and 3 Co at 3.29 Å", "Zn": "8 Sc (6 at 2.86 and 2 at 2.91 Å) and 6 Pd at 3.26 Å"}, "lowest_mixture_of_other_formulas": [{"formula": "Sc2CoPd", "space_group": "P4/mmm", "share_of_atoms": 0.5, "formation_energy_eV_per_atom": -0.637, "structure_is_from": "Alexandria"}, {"formula": "Sc3Pd2Zn", "space_group": "P4/mmm", "share_of_atoms": 0.333, "formation_energy_eV_per_atom": -0.746, "structure_is_from": "OQMD"}, {"formula": "Sc6PdZn5", "space_group": "Cmmm", "share_of_atoms": 0.167, "formation_energy_eV_per_atom": -0.493, "structure_is_from": "Alexandria"}], "energy_above_that_mixture_meV_per_atom": 38}, "structure": {"cell": {"a": 4.627, "c": 22.707}, "sites": [["Sc", "6c", 0, 0, 0.1211], ["Sc", "6c", 0, 0, 0.3716], ["Co", "3a", 0, 0, 0], ["Pd", "6c", 0, 0, 0.2489], ["Zn", "3b", 0, 0, 0.5]], "relaxed_in": "r²SCAN", "before_relaxation": {"source": "a calculated one from the Alexandria database", "space_group": "R-3m", "cell": {"a": 4.632, "c": 22.74}, "sites": [["Sc", "6c", 0, 0, 0.1193], ["Sc", "6c", 0, 0, 0.3705], ["Co", "3a", 0, 0, 0], ["Pd", "6c", 0, 0, 0.2487], ["Zn", "3b", 0, 0, 0.5]]}}, "notes_on_the_results": {"notes": ["The formation energy is relative to hcp Sc (ferromagnetic in r²SCAN, unlike the real metal; the moments lower that metal by about 40 meV per Sc atom), ferromagnetic fcc Co (lower in r²SCAN than its usual form), fcc Pd (ferromagnetic in r²SCAN, unlike the real metal; the moments lower that metal by about 10 meV per Pd atom) and hcp Zn."]}, "run_times": {"relaxation_and_ground_state": ["The learned potential PET-OMat, first guess at the structure, which DFT may not use (8 atoms): 11 s on 4 vCPUs (AMD EPYC).", "r²SCAN single point, 4 runs: from 10 s (8 atoms, 256 k-points, light settings) to 37 s (16 atoms, 128 k-points, spin-polarised, light settings) on 4 vCPUs (Intel Xeon), summing to 77 s.", "r²SCAN single point, 4 runs (spin-polarised): from 8 s (8 atoms, 784 k-points) to 57 s (16 atoms, 324 k-points) on 16 vCPUs, summing to 1.7 min.", "r²SCAN relaxation (8 atoms, 256 k-points, spin-polarised, 5 steps): 11 s on 16 vCPUs (Intel Xeon).", "r²SCAN single point with band energies (16 atoms, 324 k-points, bands at 236 k-points, spin-polarised): 56 s on 16 vCPUs (AMD EPYC).", "Together these used 51 vCPU-minutes."]}}